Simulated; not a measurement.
{"formula": "Fe2AsP3", "space_group": "Pm", "property": "elastic stiffness", "method": {"name": "r²SCAN, from the stresses under strains of about 1% with the atoms relaxed, at 0 K", "program": "dft", "known_error": "In our tests of r²SCAN on semiconductors and insulators without moments, the bulk modulus was typically 6% from the measured one (167 crystals), and the shear modulus 4%, mostly too high (57)."}, "notes": ["The constants are the independent ones, in Voigt's notation, with x along a and y in the plane of a and b.", "The first three moduli are a polycrystal's, as Hill's means of Reuss's and Voigt's bounds, and they give the sound speeds and the Debye temperature. The hydrostatic bulk modulus is a single crystal's, in the limit of zero pressure. The minimum conductivity is Cahill's estimate of what vibrations alone would carry in the same solid fully disordered, at high temperature, and isn't the crystal's.", "An elastically stable crystal can still have unstable vibrations.", "The remaining notes are on the crystal's structure and ground state.", "r²SCAN puts the magnetic metals Cr, Fe and Co too low in energy beside many of their compounds, so one that has been made can seem unstable, most of all where that element is among its competing phases."], "structure": {"cell": {"a": 5.01, "b": 2.759, "c": 5.72, "beta": 90.67}, "sites": [["Fe", "1a", 0, 0, 0], ["Fe", "1b", 0.4839, 0.5, 0.5139], ["As", "1a", 0.8254, 0, 0.3768], ["P", "1a", 0.1757, 0, 0.6466], ["P", "1b", 0.3236, 0.5, 0.1382], ["P", "1b", 0.6671, 0.5, 0.8777]], "relaxed_in": "r²SCAN", "starting_structure": "a calculated one from the Open Quantum Materials Database"}, "values": {"bulk_modulus_GPa": 177, "shear_modulus_GPa": 156, "young_modulus_GPa": 362, "poisson_ratio": 0.16, "elastically_stable": true, "elastic_constants_GPa": {"C11": 413, "C12": 115, "C13": 78.8, "C22": 307, "C23": 31.6, "C33": 448, "C44": 107, "C55": 197, "C66": 194, "C15": -2.3, "C25": -1.8, "C35": -7.8, "C46": -3.0}, "density_g_per_cm3": 5.87, "hydrostatic_bulk_modulus_GPa": 174, "bulk_modulus_bounds_GPa": [174, 180], "shear_modulus_bounds_GPa": [150, 162], "universal_anisotropy_index": 0.43, "bulk_over_shear_modulus": 1.13, "young_moduli_along_x_y_z_GPa": [360, 275, 432], "linear_compressibilities_along_x_y_z_per_TPa": [1.37, 2.56, 1.81], "longitudinal_sound_speed_km_per_s": 8.1, "transverse_sound_speed_km_per_s": 5.16, "mean_sound_speed_km_per_s": 5.67, "debye_temperature_K": 715, "minimum_lattice_thermal_conductivity_W_per_m_K": 1.8}, "ground_state": {"method": "r²SCAN", "program": "dft", "energy_above_hull_meV_per_atom": 29, "magnetic_order": "none"}, "notes_on_the_results": {"notes": ["The remaining notes are on the crystal's structure and ground state.", "At its size, the gap in r²SCAN is typically 20 to 40% too narrow, by our tests, and can be under half the real one."]}, "run_times": {"this_property": ["r²SCAN relaxation in a fixed cell for the elastic constants, 8 runs (6 atoms, 616 k-points): from 10 s (4 steps) to 44 s (5 steps) on 16 vCPUs, summing to 3.0 min."]}}